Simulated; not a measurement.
{"reaction": "MoCpH(CO)3 + H2 → MoH2(CO)3 + CpH", "what": "Exchange of Cp in tricarbonyl(cyclopentadienyl)hydridomolybdenum with H2, in the gas", "ligands": {"Cp": "cyclopentadienyl", "CO": "carbonyl"}, "about": "Each species is calculated as one uncharged molecule in vacuum, in its lowest form found, whatever its form in a real solid, liquid or vapour. Molecules are chosen to fill series, and some have never been made.", "series": ["Exchange of Cp in MoCp(CO)3Z with H2, in the gas"], "method": {"program": "The DFT code, in Gaussian basis sets, with all electrons and scalar relativity (X2C).", "structures": "Shapes, conformers and spins were searched with the learned potential OrbMol-v2. The lowest few of each spin were then relaxed in PBE0-D3(BJ), which also gave the harmonic vibrations. That used x2c-TZVPPall on C and H, and the energies' basis on other atoms.", "energies": "Single points on those structures, each with a search for lower electronic states, in x2c-TZVPPall (quadruple zeta from K on) with added diffuse functions, and with no counterpoise correction. Open shells are unrestricted, and so is a singlet where that lowers it. Each species has the spin that is lowest in ωB97M-V, which is the main method. ωB97M(2) is a double hybrid. Its second-order term can fail badly for a partly filled d shell, above all in the first row.", "CCSD(T)": "On restricted Hartree–Fock orbitals, in x2c-TZVPPall, plus MP2's change on going to x2c-QZVPPall with added diffuse functions. Hf to Hg instead have cc-pwCVTZ-PP and cc-pwCVQZ-PP, with core potentials. The valence is correlated, with any shells just under it, and the rest is frozen. It isn't extrapolated to a complete basis.", "thermal_terms": "An ideal gas at 1 bar, of rigid rotors with PBE0-D3(BJ)'s unscaled harmonic vibrations. The entropy of modes under about 100 cm⁻¹ is damped by Grimme's formula. Only one conformer counts, so entropies and free energies of floppy molecules are rough. All the methods share these terms, and the spin–orbit shift.", "charges_and_bond_orders": "Intrinsic charges and spin populations come from the DFT code's own form of intrinsic atomic orbitals, and bond orders are Wiberg–Mayer indices in similar orbitals.", "spin_orbit_coupling": "Its shift is that of self-consistent two-component PBE0, in a triple-zeta basis with spin–orbit core potentials on heavy atoms. A light degenerate radical has its first-order lowering instead, and a free F, Cl or Br atom has its hydride's shift plus that lowering (an atom's from the DFT code's built-in PBE atom)."}, "check_against_measurements": "This reaction counts as unchecked, as the check had too few cases like it. On 30 measured exchange enthalpies (nearly all the mean, per ligand, of replacing all of a centre's halides, methyls or hydrides with HF or water), ωB97M-V is off by a mean of 5 kJ/mol (11%), and passes the marks that were set beforehand.", "check_of_the_search": "Of 139 random reactions that were searched again, with 2.5 times the effort and other random starts, 0 of 263 species and 2 of 32 saddles came out over 4 kJ/mol lower. The largest fall in a barrier was 41 kJ/mol (13%). The reaction enthalpies moved by a mean of 0.1 kJ/mol (0.04%). That leaves out 1 whose repeat hadn't ended.", "products_less_reactants": {"enthalpy_at_298_K_kJ_per_mol": {"ωB97M-V": 322.4, "PBE0-D3(BJ)": 312.8, "r²SCAN-D4": 312.2, "ωB97M(2)": 349.4, "CCSD(T)": 331.6}, "agreement": "The 5 values agree on its sign. They span 37 kJ/mol, or 12% of ωB97M-V's.", "its_parts_kJ_per_mol": {"ωB97M-V electronic energy": 314.9, "spin–orbit shift": -0.1, "PBE0-D3(BJ) zero-point energy": 12.1, "heating to 298 K": -4.4}, "PBE0-D3(BJ)_entropy_at_298_K_J_per_mol_K": 62, "ωB97M-V_Gibbs_energy_at_1_bar_kJ_per_mol": {"298 K": 304, "500 K": 292, "700 K": 280}, "D3(BJ)_dispersion's_part_of_PBE0's_value_kJ_per_mol": 14.8}, "barrier": {"path": "One step, in the reactant's spin, in which one molecule of the co-reactant binds to the centre, and passes a hydrogen to the leaving ligand's donor atom. No other mechanism was searched, and one may be faster. Oxidative addition followed by reductive elimination, a common path on a centre with d electrons to spare, wasn't searched.", "search": "It's the lowest found in 16 tries with the learned potential OrbMol-v2, refined in PBE0-D3(BJ). It was followed downhill to both sides in PBE0-D3(BJ) too.", "check_against_measurements": "This kind of step is unchecked, as the check had no such case. A check on 9 measured activation energies (of β-hydride elimination from alkyls of B, Al and Ga, and of the decay of SiH4, Si2H6 and GeH4) missed its marks, as only 5 gave a saddle in PBE0. With ωB97M-V added for such saddles, 9 of the same cases give one, and ωB97M-V is off by a mean of 10 kJ/mol (6.3%), and most on Si2H6, whose saddle lies under its products. Its changes between like molecules are 83% off, and too few are clear for a verdict.", "notes": ["In enthalpy the saddle lies below the separate products, so parting those takes more than this barrier."], "from_the_separate_reactants_to_the_saddle_without_tunnelling": {"enthalpy_at_298_K_kJ_per_mol": {"ωB97M-V": 258.7, "PBE0-D3(BJ)": 239.4, "r²SCAN-D4": 235.1, "ωB97M(2)": 269.0, "CCSD(T)": 262.6}, "agreement": "The 5 values agree on its sign. They span 34 kJ/mol, or 13% of ωB97M-V's.", "its_parts_kJ_per_mol": {"ωB97M-V electronic energy": 260.4, "spin–orbit shift": -0.1, "PBE0-D3(BJ) zero-point energy": 4.3, "heating to 298 K": -5.8}, "PBE0-D3(BJ)_entropy_at_298_K_J_per_mol_K": -113, "ωB97M-V_Gibbs_energy_at_1_bar_kJ_per_mol": {"298 K": 292, "500 K": 317, "700 K": 342}, "D3(BJ)_dispersion's_part_of_PBE0's_value_kJ_per_mol": -5.4}, "saddle_in_PBE0-D3(BJ)": {"imaginary_wavenumber_cm⁻¹": 863, "breaking": [{"bond": "H–H", "length_Å": 1.348, "order": 0.2}, {"bond": "Mo–C", "length_Å": 2.797, "order": 0.09}], "forming": [{"bond": "C–H", "length_Å": 1.305, "order": 0.55}, {"bond": "Mo–H", "length_Å": 1.798, "order": 0.43}], "moving_hydrogen's_intrinsic_charge_e": 0.15, "centre's_intrinsic_charge_e": 0.45, "atoms_Å": "Mo 0.000 0.000 0.000; C 2.041 1.244 1.451; C 1.090 0.310 2.072; C 1.604 -0.963 1.861; C 2.945 -0.839 1.353; C 3.258 0.479 1.220; H 2.023 2.306 1.663; H 0.283 0.590 2.730; H 1.156 -1.886 2.202; H 3.585 -1.673 1.104; H 4.147 0.882 0.758; H -0.677 -1.272 -0.898; C -0.570 0.409 -1.828; O -0.886 0.649 -2.899; C -1.279 1.420 0.336; O -2.032 2.266 0.518; C -1.490 -1.015 0.891; O -2.317 -1.646 1.361; H 1.536 0.309 -0.882; H 1.728 1.100 0.193"}}, "rates": {"method": "Transition-state theory for this one path, with no tunnelling or recrossing, for a free precursor molecule in 100 Pa of the co-reactant. It's capped where the step or its reverse would outrun the collisions of hard spheres 5 Å across. Oxidative addition followed by reductive elimination, a common path on a centre with d electrons to spare, wasn't searched. It's the forward rate alone, in the high-pressure limit, so a small molecule at a reactor's pressure can be far slower, and a surface far faster. The rates aren't checked against measurements, and an error of 10 kJ/mol changes one 8-fold at 300 °C. The methods share their entropies, whose error can be tenfold too, and isn't in the spread.", "200 °C": {"log10_of_the_rate_per_s": {"ωB97M-V": -25.6, "PBE0-D3(BJ)": -24.6, "r²SCAN-D4": -24.5, "ωB97M(2)": -28.6, "CCSD(T)": -26.6}, "spread_across_methods_in_powers_of_ten": 4.1, "in_ωB97M-V": {"set_by": "the products' parting", "ΔH_kJ_per_mol": 319, "log10_of_the_prefactor_of_exp(−ΔH/RT)_per_s": 9.6}}, "300 °C": {"log10_of_the_rate_per_s": {"ωB97M-V": -19.6, "PBE0-D3(BJ)": -18.6, "r²SCAN-D4": -18.6, "ωB97M(2)": -21.9, "CCSD(T)": -20.3}, "spread_across_methods_in_powers_of_ten": 3.4, "in_ωB97M-V": {"set_by": "the saddle", "ΔH_kJ_per_mol": 256, "log10_of_the_prefactor_of_exp(−ΔH/RT)_per_s": 3.7}}, "400 °C": {"log10_of_the_rate_per_s": {"ωB97M-V": -16.1, "PBE0-D3(BJ)": -14.6, "r²SCAN-D4": -14.4, "ωB97M(2)": -17.3, "CCSD(T)": -16.4}, "spread_across_methods_in_powers_of_ten": 2.9, "in_ωB97M-V": {"set_by": "the saddle", "ΔH_kJ_per_mol": 255, "log10_of_the_prefactor_of_exp(−ΔH/RT)_per_s": 3.7}}}, "species": [{"species": "MoCpH(CO)3", "name": "tricarbonyl(cyclopentadienyl)hydridomolybdenum", "formula": "C8H6MoO3", "spin": "singlet", "spins_tried": ["singlet", "triplet", "quintet"], "starts_relaxed": {"by the learned potential": 38, "by DFT, until clearly higher": 3}, "in_PBE0-D3(BJ)": {"bonds_to_the_centre": [{"ligand": "Cp", "count": 1, "binds": "by 5 of its 5 possible donor atoms", "distances_Å": {"Mo–C": [2.329, 2.334, 2.355, 2.358, 2.377]}, "sum_of_those_bonds'_orders": 1.15, "ligand's_intrinsic_charge_e": -0.25}, {"ligand": "H", "count": 1, "distances_Å": {"Mo–H": 1.7}, "bond_order": 0.58, "relaxed_force_constant_N_per_m": 206, "ligand's_intrinsic_charge_e": -0.04}, {"ligand": "CO", "count": 2, "distances_Å": {"Mo–C": 1.963}, "bond_order": 1.03, "relaxed_force_constant_N_per_m": 302, "ligand's_intrinsic_charge_e": -0.06}, {"ligand": "CO", "count": 1, "distances_Å": {"Mo–C": 1.976}, "bond_order": 1.03, "relaxed_force_constant_N_per_m": 277, "ligand's_intrinsic_charge_e": -0.06}], "angles_degrees": {"C–Mo–C": [80, 104], "C–Mo–Cp": [124, 126], "C–Mo–H": [64, 65, 120], "Cp–Mo–H": [117]}, "centre's_charge_e": {"intrinsic": 0.47, "Bader": 1.33}, "dipole_moment_D": 4.08, "highest_filled_level_eV": -6.6, "orbital_gap_eV": 5.54, "zero_point_energy_kJ_per_mol": 308.8, "entropy_at_298_K_J_per_mol_K": 453, "strongest_harmonic_infrared_bands_[cm⁻¹,km/mol]": [[598, 46], [691, 48], [827, 51], [2051, 2179], [2126, 740]], "atoms_Å": "Mo 0.000 0.000 0.000; C 1.655 1.348 0.942; C 0.992 0.700 2.018; C 1.233 -0.688 1.913; C 2.035 -0.909 0.769; C 2.297 0.348 0.166; H 1.689 2.411 0.764; H 0.416 1.184 2.790; H 0.863 -1.447 2.584; H 2.391 -1.866 0.421; H 2.902 0.514 -0.711; H 0.048 -1.159 -1.243; C -0.200 0.723 -1.814; O -0.280 1.140 -2.878; C -1.625 1.097 0.245; O -2.571 1.728 0.379; C -1.356 -1.423 0.094; O -2.114 -2.279 0.153"}}, {"species": "H2", "name": "hydrogen", "formula": "H2", "smiles": "[H][H]", "spin": "singlet"}, {"species": "MoH2(CO)3", "name": "tricarbonyldihydridomolybdenum", "formula": "C3H2MoO3", "spin": "singlet", "spins_tried": ["singlet", "triplet", "quintet"], "starts_relaxed": {"by the learned potential": 42, "by DFT, until clearly higher": 10}, "in_PBE0-D3(BJ)": {"bonds_to_the_centre": [{"ligand": "H", "count": 2, "distances_Å": {"Mo–H": 1.67}, "bond_order": 0.77, "relaxed_force_constant_N_per_m": 218, "ligand's_intrinsic_charge_e": -0.03}, {"ligand": "CO", "count": 1, "distances_Å": {"Mo–C": 1.909}, "bond_order": 1.14, "relaxed_force_constant_N_per_m": 376, "ligand's_intrinsic_charge_e": 0.02}, {"ligand": "CO", "count": 2, "distances_Å": {"Mo–C": 2.021}, "bond_order": 0.92, "relaxed_force_constant_N_per_m": 207, "ligand's_intrinsic_charge_e": -0.11}], "angles_degrees": {"C–Mo–C": [87, 174], "C–Mo–H": [61, 89], "H–Mo–H": [121]}, "centre's_charge_e": {"intrinsic": 0.26, "Bader": 1.18}, "dipole_moment_D": 3.62, "highest_filled_level_eV": -6.39, "orbital_gap_eV": 3.6, "zero_point_energy_kJ_per_mol": 103.5, "entropy_at_298_K_J_per_mol_K": 372, "strongest_harmonic_infrared_bands_[cm⁻¹,km/mol]": [[398, 106], [635, 102], [1958, 107], [2041, 2597], [2068, 684]], "atoms_Å": "Mo 0.000 0.000 0.000; H 1.395 -0.665 -0.633; H 0.026 0.888 1.414; C 1.658 0.263 0.909; O 2.653 0.422 1.454; C -0.231 -1.671 1.112; O -0.274 -2.594 1.784; C 0.403 1.698 -1.018; O 0.717 2.664 -1.541"}}, {"species": "CpH", "name": "cyclopentadiene", "formula": "C5H6", "smiles": "C1=CCC=C1", "spin": "singlet"}], "run_times": ["search over shapes, conformers and spins, with the learned potential OrbMol-v2, 4 runs (2 to 18 atoms): 10 to 140 s each on 4 vCPUs (AMD EPYC, Intel Xeon).", "PBE0-D3(BJ) relaxations and vibrations, in the DFT code (18 atoms): 489 s on 8 vCPUs (AMD EPYC).", "single points in four functionals, with PBE0's charges and bond orders, in the DFT code, 2 runs (18 to 20 atoms): 162 to 211 s each on 8 vCPUs (AMD EPYC).", "PBE0-D3(BJ) relaxations and vibrations, in the DFT code, 3 runs (2 to 11 atoms): 3 to 1,467 s each on 4 vCPUs (AMD EPYC).", "single points in four functionals, with PBE0's charges and bond orders, in the DFT code, 3 runs (2 to 11 atoms): 10 to 243 s each on 4 vCPUs (AMD EPYC).", "PBE0 single points without and with spin–orbit coupling, in the DFT code, 2 runs (18 to 20 atoms): 15 to 18 s each on 8 vCPUs (AMD EPYC).", "CCSD(T) in a triple-zeta basis, and MP2 in a quadruple-zeta one, in the DFT code, 2 runs (18 to 20 atoms): 23 to 31 s each on one H100.", "PBE0 single points without and with spin–orbit coupling, in the DFT code, 3 runs (2 to 11 atoms): 3 to 15 s each on 4 vCPUs (AMD EPYC).", "CCSD(T) in a triple-zeta basis, and MP2 in a quadruple-zeta one, in the DFT code (2 atoms): 3 s on 4 vCPUs (AMD EPYC).", "CCSD(T) in a triple-zeta basis, and MP2 in a quadruple-zeta one, in the DFT code (9 atoms): 65 s on 16 vCPUs (AMD EPYC).", "CCSD(T) in a triple-zeta basis, and MP2 in a quadruple-zeta one, in the DFT code (11 atoms): 24 s on 8 vCPUs (AMD EPYC).", "search for the saddle point, with the learned potential OrbMol-v2 (20 atoms): 346 s on 4 vCPUs (AMD EPYC).", "PBE0-D3(BJ) saddle search and vibrations, in the DFT code (20 atoms): 2,030 s on 8 vCPUs (Intel Xeon)."]}